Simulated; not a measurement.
{"formula": "ScHfFeCu", "space_group": "P4mm", "property": "Bader charges", "method": {"name": "r²SCAN, with Bader's analysis of the density", "program": "our DFT code", "known_error": "In our tests on over 100 crystals, our DFT code's and VASP's mean charges of an element differed by 0.01 e in the median, and by about 0.3 e at most, in perchlorates, where our DFT code's match a calculation with all the electrons."}, "notes": ["A Bader charge is not an oxidation state: in a salt it's usually smaller, and in an alloy it also counts how the atoms share the space.", "Our own script averages the atoms' charges, and gives any maximum of the density on a bond between two like atoms of a non-metal or metalloid to those atoms.", "Electrons between the atoms, as in an electride, count as an atom's unless the density has a maximum there.", "The values leave out spin–orbit coupling.", "The remaining notes are on the crystal's structure and ground state.", "r²SCAN puts the magnetic metals Cr, Fe and Co too low in energy beside many of their compounds, so one that has been made can seem unstable, most of all where that element is among its competing phases.", "r²SCAN can give a metal moments that are too large, or that the real one lacks, and can choose the wrong order."], "values": {"mean_charges_e": {"Sc": 1.44, "Hf": 1.26, "Fe": -1.42, "Cu": -1.28}, "mean_basin_volumes_Å3": {"Sc": 11.4, "Hf": 14.8, "Fe": 19.3, "Cu": 20.0}}, "structure": {"cell": {"a": 3.201, "c": 6.388}, "sites": [["Sc", "1a", 0, 0, 0], ["Hf", "1a", 0, 0, 0.4751], ["Fe", "1b", 0.5, 0.5, 0.2556], ["Cu", "1b", 0.5, 0.5, 0.7323]], "relaxed_in": "r²SCAN", "starting_structure": "a calculated one from the Alexandria database"}, "ground_state": {"method": "r²SCAN", "program": "our DFT code", "energy_above_hull_meV_per_atom": 103, "magnetic_order": "ferromagnetic"}, "run_times": {"this_property": ["Our DFT code, r²SCAN single point with Bader charges (4 atoms, 3,600 k-points, spin-polarised): 4.1 min on 4 vCPUs (Intel Xeon)."]}}